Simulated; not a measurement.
{"material": "amorphous SiO₂/largely crystalline HfO₂ with an oxide layer of 50% Lu and 50% Pm", "family": "dipole layers between amorphous silica and largely crystalline hafnia", "design": {"dopant": "Lu", "codopant": "Pm", "share": 50}, "added_cations_1e14_per_cm2": {"Lu": 3.63, "Pm": 3.63}, "method": "Learned potentials made this structure. NEP89 quenched the two films, and PET-MAD relaxed them, and then, with every mass set to 25 u, melted the middle of the stack at 5000 K, held it at 3200 K for 4.5 ps, cooled it to 1400 K in 9 ps and then to 100 K, and relaxed it. r²SCAN in our DFT code at 500 eV (PAW, Γ point, dipole correction) then relaxed it for up to 12 steps, towards 0.12 eV/Å. Atoms tagged 0 stayed where the potentials put them, and those tagged 2 moved as one body. The undoped stacks' and crystalline oxides' values were calculated beforehand in our DFT code, with the same PAW files. A threshold shift is the vacuum step of a blank, which is the same stack with a layer of HfO₂, less this stack's. The learned potential is poor for open 4f shells, so it melted La in place of Pm, and only the DFT relaxation tells the two apart. There Pm is trivalent, with its 4f electrons held in the core, so their levels are left out of the gap.", "check_against_measurements": "This method missed its check: for six elements, differences between mean shifts were 0.32 V off, where 0.25 was allowed and predicting no change gives 0.44. That supports a large change's direction, and not its size. The other quantities are unchecked. No measured shift was compared for Lu. No measured shift was compared for Pm.", "limits": "There is no silicon channel, gate metal or fixed charge, and the layer was put at the interface by hand. The potentials have no explicit long-range electrostatics. PET-MAD's energies favour large dipoles more than r²SCAN's do, so it probably exaggerates differences between layers. The slab's free faces can set its gap. The melt's height is fixed by an assumed volume for each oxide, which the added thickness mostly repeats.", "note": "This is one small glass. Its step scatters from glass to glass by 0.6 to 1.2 V, depending on the layer, so only the mean of many is a prediction. A state's shares are as our DFT code divides it among the atoms, and another division would give other shares.", "caution": "Some of these results are doubtful; see the notes after them.", "zero_of_the_shifts": "The blank only adds HfO₂ to HfO₂, which should shift nothing, yet its vacuum step lies 0.26 ± 0.05 V from that of the stack with no layer, for an unknown cause. So the zero of these shifts is unsure by about that much, and those from the blank were mostly more negative than the measured ones.", "threshold_shift_of_all_cells_V": {"mean": -0.48, "standard_error": 0.073, "cells": 127, "mean_from_the_stack_with_no_layer": -0.215}, "r2SCAN": {"vacuum_step_hafnia_less_silica_eV": 1.05, "slab_gap_eV": 3.134, "highest_filled_state_shares": {"Si": 0.0, "O": 0.96, "Hf": 0.04, "Lu": 0.0, "Pm": 0.0}, "lowest_empty_state_shares": {"Si": 0.26, "O": 0.66, "Hf": 0.01, "Lu": 0.0, "Pm": 0.07}, "threshold_shift_V": -2.677, "largest_force_left_eV_per_angstrom": 0.087, "dopants": {"Lu": {"effective_coordination_number": 5.49, "oxygen_bond_angstrom": 2.24, "share_of_its_oxygens_on_Si": 0.35, "share_of_its_oxygens_on_Hf": 0.74}, "Pm": {"effective_coordination_number": 5.02, "oxygen_bond_angstrom": 2.351, "share_of_its_oxygens_on_Si": 0.79, "share_of_its_oxygens_on_Hf": 0.37}}, "Si_O_Si_bridges": 39, "oxygens_on_one_Si": 18, "O_O_bonds": 0}, "structure_from_the_learned_potentials": {"cell_angstrom": [10.5, 10.5, 29.0], "elements": "Si Si O O Si O O Si O Si Si Si O O O O Si Si O O O O Si O O O O O Si O Si O O O O O Si O Si O Si O O O O O O O O O Si O Si Si Si Si O Si O O O O O Si Si O O O O O O Si O O O O O O Hf O O O O O Hf O O Hf O Hf O O Hf O O O Hf Hf O Hf Hf O O Hf O O O O Hf Hf O Hf Hf Hf O O O O Hf O O O O O O O Hf O Hf Hf O O Hf O O O O Hf Hf Hf O Hf O O Lu Pm O O Lu Lu Pm Pm O O O Lu Pm O O O O O O O", "tags": "10011110111001011101001010100101101010011100011111101000111000010011101011221221211222222111112112122221121222212121111222111111212221212121112211111111111111111111", "positions_angstrom": [[8.762, 1.114, 14.507], [10.06, 7.42, 6.174], [2.42, 7.739, 7.312], [3.464, 8.155, 9.702], [8.5, 0.915, 11.664], [0.577, 3.373, 9.377], [6.949, 5.742, 10.189], [6.4, 3.985, 6.72], [5.542, 9.681, 10.07], [3.104, 3.887, 13.435], [6.792, 7.205, 15.05], [7.18, 6.887, 5.868], [9.618, 8.591, 7.226], [4.804, 1.674, 10.383], [2.889, 2.609, 8.237], [0.378, 9.307, 9.426], [0.349, 4.998, 13.094], [7.998, 4.926, 9.319], [6.654, 5.325, 5.778], [9.631, 5.309, 14.064], [2.307, 5.9, 5.517], [6.117, 7.909, 5.137], [4.61, 3.124, 11.089], [0.992, 3.598, 6.711], [4.114, 4.185, 9.91], [8.722, 7.001, 5.308], [9.577, 7.623, 10.975], [6.251, 1.048, 8.284], [8.091, 9.01, 7.591], [3.397, 2.853, 12.181], [3.432, 8.661, 8.163], [1.878, 0.545, 10.534], [3.519, 3.156, 14.836], [0.709, 1.144, 8.158], [9.423, 5.683, 9.152], [4.889, 4.062, 7.29], [9.932, 3.235, 10.565], [2.571, 5.163, 7.991], [4.986, 8.916, 5.762], [5.862, 3.584, 11.932], [1.445, 0.014, 9.069], [9.14, 9.92, 11.542], [0.806, 8.001, 5.27], [0.138, 6.085, 6.935], [6.625, 2.439, 6.139], [4.904, 7.55, 11.771], [7.337, 1.061, 10.598], [7.85, 1.064, 13.118], [8.443, 3.535, 10.102], [10.449, 4.38, 11.602], [4.481, 8.768, 10.883], [2.778, 10.134, 8.155], [9.44, 9.024, 10.215], [1.266, 2.675, 8.046], [3.678, 4.028, 8.357], [6.469, 0.862, 6.66], [1.282, 8.975, 12.248], [2.111, 10.31, 11.984], [4.896, 0.657, 20.061], [7.447, 4.266, 7.92], [7.717, 10.283, 6.604], [4.834, 8.659, 7.368], [3.55, 8.438, 5.076], [5.982, 0.727, 9.83], [1.484, 5.181, 6.765], [7.299, 7.582, 7.354], [1.464, 3.964, 13.687], [8.218, 9.317, 9.176], [6.769, 7.868, 16.533], [5.354, 0.035, 5.735], [3.716, 9.812, 11.915], [2.321, 7.546, 5.698], [3.821, 5.258, 13.068], [7.653, 0.979, 20.318], [3.691, 4.379, 23.873], [6.136, 7.873, 23.921], [5.197, 0.624, 16.134], [6.456, 6.121, 22.109], [7.573, 0.873, 22.389], [2.305, 0.999, 20.14], [3.735, 6.118, 21.913], [1.684, 5.708, 18.276], [2.534, 7.885, 20.242], [8.99, 9.621, 21.912], [7.573, 4.372, 22.395], [8.944, 7.873, 23.87], [3.69, 0.874, 23.864], [2.324, 7.87, 22.391], [6.131, 0.868, 23.914], [1.94, 3.696, 16.231], [2.993, 4.312, 20.222], [0.94, 9.569, 16.958], [6.493, 9.833, 19.925], [0.878, 8.112, 14.863], [8.937, 0.875, 23.865], [7.897, 7.755, 13.968], [1.397, 7.405, 16.804], [10.238, 6.121, 23.498], [1.376, 1.656, 15.929], [2.324, 4.372, 22.395], [4.989, 9.619, 23.492], [6.455, 2.623, 22.107], [1.21, 9.622, 22.111], [6.558, 4.435, 18.411], [2.575, 2.879, 17.941], [6.135, 4.368, 23.924], [5.09, 5.673, 18.714], [8.983, 2.626, 21.913], [4.986, 6.12, 23.5], [2.321, 0.873, 22.393], [3.734, 2.629, 21.914], [10.245, 5.282, 18.448], [7.576, 7.871, 22.394], [3.751, 2.472, 19.664], [1.205, 6.12, 22.104], [3.202, 7.592, 17.516], [3.23, 10.361, 17.92], [7.536, 8.096, 20.126], [9.0, 2.508, 19.898], [8.942, 4.379, 23.87], [3.737, 9.619, 21.908], [1.204, 2.622, 22.103], [3.262, 9.564, 15.017], [5.027, 8.69, 19.078], [10.432, 4.231, 16.721], [10.306, 4.016, 19.866], [1.278, 10.262, 15.13], [5.257, 7.464, 14.57], [10.236, 9.62, 23.5], [3.31, 6.168, 19.436], [0.886, 7.869, 23.92], [0.88, 0.873, 23.922], [4.986, 2.621, 23.499], [2.084, 5.73, 15.666], [0.884, 4.369, 23.921], [7.544, 3.994, 20.029], [3.693, 7.872, 23.863], [3.425, 9.688, 19.736], [10.235, 2.622, 23.497], [8.641, 4.339, 15.651], [10.183, 7.311, 17.945], [6.681, 1.282, 17.182], [6.46, 9.62, 22.101], [8.983, 6.123, 21.912], [1.286, 0.97, 18.02], [0.743, 6.331, 10.097], [9.128, 2.683, 14.662], [8.234, 5.578, 17.744], [9.894, 8.192, 13.244], [4.642, 8.994, 16.844], [3.044, 7.358, 13.769], [4.359, 0.924, 14.076], [2.1, 0.746, 13.291], [0.977, 6.397, 12.57], [9.813, 1.823, 11.332], [8.14, 7.885, 18.122], [6.29, 5.786, 12.346], [7.09, 5.556, 15.059], [9.919, 10.474, 14.248], [7.845, 0.684, 15.72], [9.818, 1.485, 18.507], [7.174, 10.052, 18.065], [7.419, 3.213, 16.892], [5.439, 2.7, 18.458]]}, "structure_after_r2SCAN": {"cell_angstrom": [10.5, 10.5, 29.0], "elements": "Si Si O O Si O O Si O Si Si Si O O O O Si Si O O O O Si O O O O O Si O Si O O O O O Si O Si O Si O O O O O O O O O Si O Si Si Si Si O Si O O O O O Si Si O O O O O O Si O O O O O O Hf O O O O O Hf O O Hf O Hf O O Hf O O O Hf Hf O Hf Hf O O Hf O O O O Hf Hf O Hf Hf Hf O O O O Hf O O O O O O O Hf O Hf Hf O O Hf O O O O Hf Hf Hf O Hf O O Lu Pm O O Lu Lu Pm Pm O O O Lu Pm O O O O O O O", "tags": "10011110111001011101001010100101101010011100011111101000111000010011101011221221211222222111112112122221121222212121111222111111212221212121112211111111111111111111", "positions_angstrom": [[9.023, 1.313, 14.422], [10.06, 7.42, 6.174], [2.42, 7.739, 7.312], [3.49, 8.194, 9.705], [8.603, 0.995, 11.646], [0.594, 3.423, 9.344], [6.958, 5.818, 10.177], [6.4, 3.985, 6.72], [5.633, 9.693, 10.049], [3.291, 4.014, 13.36], [6.979, 7.318, 14.888], [7.18, 6.887, 5.868], [9.618, 8.591, 7.226], [4.918, 1.723, 10.391], [2.889, 2.609, 8.237], [0.427, 9.298, 9.407], [0.585, 5.162, 12.986], [8.001, 4.992, 9.315], [6.654, 5.325, 5.778], [9.924, 5.629, 13.969], [2.307, 5.9, 5.517], [6.117, 7.909, 5.137], [4.752, 3.195, 11.054], [0.992, 3.598, 6.711], [4.173, 4.21, 9.878], [8.722, 7.001, 5.308], [9.663, 7.67, 10.986], [6.251, 1.048, 8.284], [8.091, 9.01, 7.591], [3.552, 2.935, 12.149], [3.432, 8.661, 8.163], [1.911, 0.625, 10.495], [3.753, 3.294, 14.744], [0.709, 1.144, 8.158], [9.413, 5.752, 9.107], [4.889, 4.062, 7.29], [9.982, 3.341, 10.56], [2.571, 5.163, 7.991], [4.986, 8.916, 5.762], [6.005, 3.695, 11.866], [1.464, 0.031, 9.068], [9.24, 10.002, 11.503], [0.806, 8.001, 5.27], [0.138, 6.085, 6.935], [6.625, 2.439, 6.139], [4.914, 7.62, 11.765], [7.433, 1.092, 10.574], [7.994, 1.186, 13.112], [8.486, 3.629, 10.122], [10.552, 4.519, 11.538], [4.529, 8.832, 10.863], [2.778, 10.134, 8.155], [9.486, 9.059, 10.213], [1.266, 2.675, 8.046], [3.678, 4.028, 8.357], [6.469, 0.862, 6.66], [1.414, 9.099, 12.231], [2.23, 10.428, 11.945], [5.246, 0.846, 19.913], [7.447, 4.266, 7.92], [7.717, 10.283, 6.604], [4.834, 8.659, 7.368], [3.55, 8.438, 5.076], [6.063, 0.744, 9.841], [1.484, 5.181, 6.765], [7.299, 7.582, 7.354], [1.658, 4.105, 13.601], [8.256, 9.32, 9.171], [7.013, 8.003, 16.353], [5.354, 0.035, 5.735], [3.832, 9.961, 11.838], [2.321, 7.546, 5.698], [4.01, 5.374, 12.975], [8.012, 1.157, 20.155], [4.086, 4.571, 23.732], [6.532, 8.065, 23.78], [5.528, 0.794, 15.895], [6.851, 6.313, 21.968], [7.968, 1.065, 22.248], [2.657, 1.197, 20.003], [4.131, 6.31, 21.772], [1.982, 5.888, 18.131], [2.871, 8.07, 20.1], [9.385, 9.813, 21.771], [7.969, 4.564, 22.254], [9.339, 8.065, 23.729], [4.085, 1.066, 23.723], [2.72, 8.062, 22.25], [6.527, 1.061, 23.773], [2.204, 3.877, 16.152], [3.359, 4.516, 20.072], [1.256, 9.73, 16.885], [6.828, 10.021, 19.804], [1.094, 8.243, 14.792], [9.333, 1.067, 23.724], [8.026, 7.926, 13.792], [1.693, 7.602, 16.733], [10.633, 6.313, 23.357], [1.655, 1.807, 15.812], [2.72, 4.564, 22.254], [5.385, 9.811, 23.352], [6.85, 2.815, 21.966], [1.605, 9.814, 21.97], [6.875, 4.621, 18.244], [2.889, 3.067, 17.814], [6.53, 4.56, 23.784], [5.422, 5.866, 18.535], [9.379, 2.818, 21.772], [5.382, 6.312, 23.36], [2.717, 1.065, 22.252], [4.13, 2.821, 21.773], [10.535, 5.465, 18.307], [7.972, 8.063, 22.253], [4.091, 2.668, 19.554], [1.601, 6.312, 21.963], [3.518, 7.775, 17.39], [3.593, 10.557, 17.785], [7.893, 8.288, 19.958], [9.343, 2.696, 19.76], [9.337, 4.571, 23.73], [4.133, 9.811, 21.767], [1.6, 2.814, 21.962], [3.481, 9.694, 14.883], [5.35, 8.849, 18.978], [10.715, 4.412, 16.571], [10.644, 4.212, 19.714], [1.487, 10.401, 15.033], [5.435, 7.476, 14.424], [10.632, 9.812, 23.359], [3.653, 6.37, 19.282], [1.282, 8.061, 23.78], [1.276, 1.065, 23.781], [5.382, 2.814, 23.358], [2.422, 5.928, 15.504], [1.28, 4.561, 23.78], [7.892, 4.184, 19.841], [4.089, 8.064, 23.722], [3.768, 9.869, 19.614], [10.631, 2.814, 23.356], [8.903, 4.533, 15.516], [10.463, 7.494, 17.821], [6.92, 1.478, 17.053], [6.856, 9.812, 21.96], [9.379, 6.315, 21.771], [1.638, 1.145, 17.911], [0.732, 6.405, 10.054], [9.389, 2.899, 14.46], [8.537, 5.747, 17.514], [10.075, 8.258, 13.226], [4.962, 9.19, 16.73], [3.217, 7.434, 13.753], [4.434, 1.095, 14.003], [2.233, 0.901, 13.219], [1.302, 6.476, 12.366], [9.897, 1.925, 11.315], [8.423, 8.082, 17.946], [6.279, 5.892, 12.336], [7.32, 5.679, 14.828], [10.139, 10.634, 14.138], [8.253, 0.918, 15.737], [10.176, 1.684, 18.368], [7.379, 10.212, 17.891], [7.66, 3.411, 16.689], [5.75, 2.901, 18.314]]}, "notes_on_the_results": {"known_limit": "Where our DFT code holds a lanthanide's 4f shell in the core, it uses pslibrary's PAW files with an added f projector. That projector was set by agreement with VASP, so a repeat in VASP isn't wholly independent. "}, "run_times": ["melt and quench of 2 cells with the learned potential PET-MAD, 64 runs (164 atoms): 2,799 to 5,466 s each on 4 vCPUs (AMD EPYC, Intel Xeon).", "r²SCAN relaxation in our DFT code, 128 runs (164 atoms): 192 to 1,588 s each on 16 vCPUs (AMD EPYC, Intel Xeon).", "HSE06 single point in our DFT code, 4 runs (164 atoms): 889 to 1,066 s each on 16 vCPUs (Intel Xeon)."]}